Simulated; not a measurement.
{"formula": "CoPd12Sn3", "space_group": "P4/mmm", "property": "plasma frequency and Fermi velocity", "method": {"name": "r²SCAN", "program": "The DFT code and BoltzTraP2 26.3.1", "known_error": "In our tests on 28 metals, its plasma frequencies missed the measured ones by 13% in the median and were mostly too high, most of all in the magnets Fe and FeSn, at 1.7 and 2.6 times the measured."}, "notes": ["BoltzTraP2 interpolated the bands from 1356 irreducible k-points. The sums over the Fermi surface are at 300 K, without spin–orbit coupling. The plasma frequency is Drude's, unscreened. All electrons are taken to have one mean free path λ, which isn't calculated. Correlations that make electrons heavier are left out.", "These are the figures of the magnetic order that is given, and can change much with that order.", "The remaining notes are on the crystal's structure and ground state.", "r²SCAN puts the magnetic metals Cr, Fe and Co too low in energy beside many of their compounds, so one that has been made can seem unstable, most of all where that element is among its competing phases.", "r²SCAN can give a metal moments that are too large, or that the real one lacks, and can choose the wrong order."], "caution": "The crystal's structure or ground state is in some doubt; see the notes after the results.", "values": {"plasma_frequency_eV": 2.94, "rms_fermi_velocity_1e5_m_per_s": 3.47, "resistivity_times_mean_free_path_1e-16_ohm_m2": 23.3, "lowest_plasma_frequency_eV": 2.27, "highest_plasma_frequency_eV": 3.23, "resistivity_times_mean_free_path_along_best_axis_1e-16_ohm_m2": 19.5, "resistivity_times_mean_free_path_along_worst_axis_1e-16_ohm_m2": 38.1, "spin_polarisation_of_current_percent": 19}, "structure": {"cell": {"a": 3.971, "c": 15.818}, "sites": [["Co", "1a", 0, 0, 0], ["Pd", "1c", 0.5, 0.5, 0], ["Pd", "1d", 0.5, 0.5, 0.5], ["Pd", "2h", 0.5, 0.5, 0.2458], ["Pd", "4i", 0, 0.5, 0.1175], ["Pd", "4i", 0, 0.5, 0.3723], ["Sn", "1b", 0, 0, 0.5], ["Sn", "2g", 0, 0, 0.2438]], "relaxed_in": "r²SCAN", "starting_structure": "a calculated one from the Alexandria database"}, "ground_state": {"method": "r²SCAN", "program": "dft", "energy_above_hull_meV_per_atom": 27, "magnetic_order": "ferromagnetic", "kind_of_order_is_decided_in_this_method": false}, "notes_on_the_results": {"notes": ["The plasma frequency is 3.23 eV in the ab plane and 2.27 along c, with a root mean square of 2.94.", "The resistivity times λ is 19.5 × 10⁻¹⁶ Ω m² in the ab plane and 38.1 along c, with a harmonic mean of 23.3.", "The mean plasma frequency is 2.27 eV for the majority spin and 1.88 eV for the minority spin, which add in squares. In these sums the two spins have 0.15 and 0.27 states per eV and atom, with root-mean-square velocities of 4.46 and 2.77 × 10⁵ m/s. With one relaxation time, the current's spin polarisation is 19%, in favour of the majority spin.", "The remaining notes are on the crystal's structure and ground state.", "The magnetic order is undecided, since the lowest states are too close to rank with confidence."]}, "run_times": {"this_property": ["r²SCAN single point with band energies, 18 runs (16 atoms, 1,152 k-points, spin-polarised): from 65 s (bands at 160 k-points) to 3.0 min (bands at 271 k-points) on 16 vCPUs, summing to 37 min.", "BoltzTraP2, band interpolation and Boltzmann transport, 5 runs (16 atoms, 23 bands): from 3 s (44 irreducible k-points) to 21 s (1,356 irreducible k-points) on 4 vCPUs (AMD EPYC), summing to 39 s.", "Together these used 9.9 vCPU-hours."]}}